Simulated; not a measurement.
{"formula": "PdPtB", "space_group": "Fdd2", "property": "relaxed structure and formation energy", "method": {"name": "r²SCAN", "program": "our DFT code", "known_error": "On alloys and other crystals with few anions or none in our tests, it missed measured formation enthalpies by 0.05 eV per atom and volumes by 1.5% on average. Its competing phases and elements may have used any of our builds. Put on one zero, their energies agreed within 0.13 meV per atom in nine of ten, but about one magnetic run in fifty ended in another state."}, "notes": ["A learned potential took the relaxation's first steps, and DFT finished it. No distortion of lower symmetry was looked for, except any that an order of spins or orbitals brings, so the crystal may be unstable against one.", "The values with spin–orbit coupling rest on a further run, with no atom moved. All the others leave it out. In our tests on six compounds, our DFT code and VASP differed by 0.01 eV per atom on average in the coupling's effect on the formation energy.", "The hull is built from a list of measured and predicted phases of these elements, in the same method. Most of those were relaxed by a learned potential and then loosely by DFT, which in a few left the potential's cell as it was.", "In our tests the cohesive energies of 22 transition metals missed by 0.4 eV per atom on average, and a compound carries its elements' errors in proportion.", "The states at the Fermi level are averaged over about 0.1 eV.", "The formation energy is relative to fcc Pd (ferromagnetic in r²SCAN, unlike the real metal; the moments lower that metal by about 10 meV per Pd atom), fcc Pt and α-rhombohedral B."], "structure": {"cell": {"a": 8.733, "b": 10.408, "c": 6.715}, "sites": [["Pd", "16b", 0.0767, 0.1204, 0], ["Pt", "16b", 0.0195, 0.1314, 0.4262], ["B", "16b", 0.0501, 0.2279, 0.7065]], "relaxed_in": "r²SCAN", "before_relaxation": {"source": "a calculated one, made by putting other elements into a structure from the Materials Project or the Crystallography Open Database and relaxing it with the learned potential PET-OMat", "space_group": "Fdd2", "cell": {"a": 8.765, "b": 10.449, "c": 6.771}, "sites": [["Pd", "16b", 0.0788, 0.1202, 0], ["Pt", "16b", 0.019, 0.1315, 0.4233], ["B", "16b", 0.0494, 0.2276, 0.7047]]}}, "values": {"formation_energy_eV_per_atom": -0.294, "energy_above_hull_meV_per_atom": 21, "cohesive_energy_eV_per_atom": 5.62, "band_gap_eV": 0.0, "states_at_fermi_level_per_eV_per_atom": 0.28, "unenhanced_sommerfeld_coefficient_mJ_per_K2_per_mol_of_atoms": 0.66, "density_g_per_cm3": 13.6, "volume_Å3_per_atom": 12.71, "magnetic_order": "none", "formation_energy_with_spin_orbit_eV_per_atom": -0.279, "band_gap_with_spin_orbit_eV": 0.0, "states_at_fermi_level_with_spin_orbit_per_eV_per_atom": 0.28, "dimensions_of_bonding": 3, "is_polar": true, "nearest_neighbours_Å": {"Pt–B": 2.15, "Pd–B": 2.22}, "neighbours": {"Pd": "3 B (1 at 2.22, 1 at 2.28 and 1 at 2.38 Å), 4 Pt at 2.75 to 2.93 Å and 3 Pd (2 at 2.76 and 1 at 2.84 Å)", "Pt": "4 B at 2.15 to 2.25 Å, 4 Pd at 2.75 to 2.93 Å and 3 Pt at 2.76 Å", "B": "4 Pt at 2.15 to 2.25 Å and 3 Pd (1 at 2.22, 1 at 2.28 and 1 at 2.38 Å)"}, "lowest_mixture_of_other_formulas": [{"formula": "Pd3PtB2", "space_group": "Pm", "share_of_atoms": 0.5, "formation_energy_eV_per_atom": -0.3, "structure_is_from": "OQMD"}, {"formula": "PdPt3B2", "space_group": "Pm", "share_of_atoms": 0.5, "formation_energy_eV_per_atom": -0.302, "structure_is_from": "OQMD"}], "energy_above_that_mixture_meV_per_atom": 8}, "notes_on_the_results": {"notes": ["The crystal lies 21 meV per atom above another structure of this formula, one from Alexandria in space group Pmn2_1. That structure has a formation energy of −0.314 eV per atom and 12.9 Å³ per atom, and is listed with 18 atoms in its primitive cell. On its own mesh of k-points, that structure's gap is zero in r²SCAN.", "No lower state came from starting with parallel spins.", "Its electrons could fill whole bands, but these overlap the next by at least 1.24 eV."]}, "run_times": {"relaxation_and_ground_state": ["Our DFT code, r²SCAN single point, 5 runs (12 atoms): from 25 s (245 k-points, light settings) to 91 s (576 k-points) on 4 vCPUs (Intel Xeon), summing to 4.6 min.", "Our DFT code, r²SCAN relaxation, 2 runs (12 atoms): 15 s (288 k-points, 7 steps) and 18 s (576 k-points, 5 steps) on 16 vCPUs (AMD EPYC).", "Our DFT code, r²SCAN single point with band energies (12 atoms, 7×7×7 k-mesh, bands at 254 k-points): 19 s on 16 vCPUs (AMD EPYC).", "Our DFT code, r²SCAN single point with density of states (12 atoms, 147 k-points, 1,176-point k-mesh for the density of states): 13 s on 16 vCPUs (AMD EPYC).", "Our DFT code, r²SCAN+SOC single point with density of states (12 atoms, 147 k-points, 1,176-point k-mesh for the density of states): 38 s on 16 vCPUs (AMD EPYC).", "Together these used 46 vCPU-minutes."]}}